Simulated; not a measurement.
{"formula": "La4ZnGeO", "space_group": "Cmcm", "property": "electric field gradients and quadrupole couplings", "method": {"name": "r²SCAN", "program": "dft", "known_error": "In our tests on 74 crystals, 83 quadrupole couplings of various elements lay typically 10% from the measured ones, and within 25% four times in five, though small ones can be far off."}, "notes": ["The gradients are for atoms at rest. Vzz is the tensor's principal value of largest size. A coupling is the size of eQVzz/h, for the isotope's tabulated quadrupole moment Q (Stone, IAEA, INDC(NDS)-0833, 2021). A site's number counts its element's sites in the structure's order."], "caution": "Some of these results are doubtful; see the notes after them.", "structure": {"cell": {"a": 6.87, "b": 16.163, "c": 6.87}, "sites": [["La", "4c", 0, 0.0717, 0.25], ["La", "4c", 0, 0.4312, 0.25], ["La", "8d", 0.25, 0.25, 0], ["Zn", "4c", 0, 0.6192, 0.25], ["Ge", "4c", 0, 0.8856, 0.25], ["O", "4c", 0, 0.2529, 0.25]], "relaxed_in": "r²SCAN", "starting_structure": "a calculated one from the Alexandria database"}, "values": {"sites": {"La1": {"Vzz_1e21_V_per_m2": 2.04, "asymmetry": 0.05, "Vzz_axis": "along b (along its bonds to Ge and O)", "isotope": "139La", "quadrupole_coupling_size_MHz": 10.2, "highest_NQR_line_MHz": 2.18}, "La2": {"Vzz_1e21_V_per_m2": 4.91, "asymmetry": 0.15, "Vzz_axis": "along b (along its bonds to O and Zn)", "isotope": "139La", "quadrupole_coupling_size_MHz": 24.5, "highest_NQR_line_MHz": 5.23}, "La3": {"Vzz_1e21_V_per_m2": -16.7, "asymmetry": 0.45, "Vzz_axis": "towards a neighbouring O", "isotope": "139La", "quadrupole_coupling_size_MHz": 83.1, "highest_NQR_line_MHz": 17.4}, "Zn": {"Vzz_1e21_V_per_m2": 2.21, "asymmetry": 0.01, "isotope": "67Zn", "quadrupole_coupling_size_MHz": 6.52, "highest_NQR_line_MHz": 1.95}, "Ge": {"Vzz_1e21_V_per_m2": -6.98, "asymmetry": 0.04, "isotope": "73Ge", "quadrupole_coupling_size_MHz": 33.1, "highest_NQR_line_MHz": 5.51}, "O": {"Vzz_1e21_V_per_m2": 5.02, "asymmetry": 0.0, "isotope": "17O", "quadrupole_coupling_size_MHz": 3.11, "highest_NQR_line_MHz": 0.933}}}, "ground_state": {"method": "r²SCAN", "program": "dft", "energy_above_hull_meV_per_atom": 85, "magnetic_order": "none"}, "notes_on_the_results": {"notes": ["At Zn, Ge and O, a coarser mesh of k-points may change the gradient by up to a quarter, or by 0.04 × 10²¹ V/m² where it is small."]}, "run_times": {"this_property": ["r²SCAN single point with electric field gradients, 2 runs (14 atoms): 27 s (270 k-points) and 41 s (480 k-points) on 16 vCPUs (Intel Xeon)."]}}